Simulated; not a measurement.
{"formula": "Ba4S3", "space_group": "R-3m", "property": "band gap", "method": {"name": "HSE06, without phonons or spin–orbit coupling", "program": "dft", "known_error": "In our tests HSE06 left no gap in two magnets that are measured to have one of about 1 eV or more."}, "notes": ["The calculation keeps the crystal's symmetry, so it could miss a gap that needs orbitals or charges to order, or atoms to pair.", "The remaining notes are on the crystal's structure and ground state.", "r²SCAN+rVV10 can give a metal moments that are too large, or that the real one lacks, and can choose the wrong order."], "caution": "The crystal's structure or ground state is in some doubt; see the notes after the results.", "values": {"band_gap_eV": 0.0}, "structure": {"cell": {"a": 4.51, "c": 45.021}, "sites": [["Ba", "6c", 0, 0, 0.1214], ["Ba", "6c", 0, 0, 0.3736], ["S", "3a", 0, 0, 0], ["S", "6c", 0, 0, 0.2506]], "relaxed_in": "r²SCAN+rVV10", "starting_structure": "a calculated one from the Alexandria database"}, "ground_state": {"method": "r²SCAN+rVV10", "program": "dft", "energy_above_hull_meV_per_atom": 34, "band_gap_eV": 0.0, "magnetic_order": "ferromagnetic", "kind_of_order_is_decided_in_this_method": false}, "notes_on_the_results": {"notes": ["Neither spin has a gap at the Fermi level in HSE06.", "The remaining notes are on the crystal's structure and ground state.", "The magnetic order is undecided, since no order with opposed spins was tried."]}, "run_times": {"this_property": ["HSE06 single point with band energies (7 atoms, 100 k-points, bands at 4 k-points, spin-polarised): 48 s on 16 vCPUs (AMD EPYC)."]}}